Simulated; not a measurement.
{"formula": "Ba2SrO3", "space_group": "Immm", "property": "point defect", "of": {"defect": "interstitial H"}, "method": {"name": "HSE06 supercell at one k-point, with the atoms held where r²SCAN left them after a search in PBEsol, and corrected for its size", "program": "VASP 6.6.1, with our DFT code for the band gap and the permittivities, and pydefect 0.10.1 for the correction", "known_error": "Hydrogen's levels were 0.09 eV from measured ones on average in eight semiconductors, though in wide gaps it came out deep where a shallow state is also seen."}, "notes": ["Charges from +1 to −1 were calculated, in a supercell of 54 atoms whose images lie 11.4 Å apart. There, at one mean-value k-point, away from Γ, VASP relaxed twelve defect structures with PBEsol, and then, with r²SCAN, the best at each charge that the defect held. A relaxation stops, often at its first step in the second functional, once it is predicted to gain under 4 meV more in the first or 8 meV in the second, and that gain is counted. One that runs out of steps may have up to 50 meV left. The size correction (after Kumagai and Oba) uses a static permittivity of 35 to 44 by axis.", "Only its likeliest places were calculated, so a lower one may have been missed. Only the nearest neighbours are listed, so longer bonds may be left out.", "The remaining notes are on the crystal's structure and ground state.", "The gap in r²SCAN is typically 20 to 30% too narrow, by our tests."], "caution": "Some of these results are doubtful; see the notes after them.", "values": {"host_band_gap_eV": 3.54, "stable_charges": [1, -1], "transition_levels": [{"charges": "+1/-1", "above_valence_band_eV": 2.84, "below_conduction_band_eV": 0.7}]}, "structure": {"cell": {"a": 3.813, "b": 5.417, "c": 11.556}, "sites": [["Ba", "4i", 0, 0, 0.3346], ["Sr", "2a", 0, 0, 0], ["O", "2d", 0.5, 0, 0.5], ["O", "4j", 0.5, 0, 0.154]], "relaxed_in": "r²SCAN", "starting_structure": "a calculated one from the Alexandria database"}, "ground_state": {"method": "r²SCAN", "program": "our DFT code", "energy_above_hull_meV_per_atom": 21, "magnetic_order": "none"}, "notes_on_the_results": {"notes": ["VASP then ran HSE06 on three of the defect's structures and on the perfect cell, with the atoms held. Those are the states that were stable in r²SCAN or might become so, and the hybrid hasn't tested any other charge. The valence-band top is the perfect cell's highest level, moved by r²SCAN's step from its k-point to the true top, and the gap of 3.5 eV is HSE06's by our DFT code.", "As the Fermi level rises through the gap, the defect's charge goes from +1 to −1. (+1/−1) lies 2.84 eV above the valence-band top and 0.70 eV below the conduction-band bottom. It takes more than one electron at once (negative U), and there the charge 0 lies 0.70 eV higher by a hydrogen-like estimate.", "Counting from the valence-band top, the study from r²SCAN's energies, in the same gap, has (+1/−1) at 2.78 eV.", "At a charge of +1, it has 1 O at 0.96 Å. At a charge of −1, it has 1 Sr at 2.25 Å, 3 Ba at 2.35 Å and 4 O at 2.56 to 2.72 Å.", "HSE06 often makes so wide a gap too narrow, by a few tenths of an eV or, in the widest, by over 2 eV, so levels may lie further from one edge or both than is given, and one just inside the true gap may be missed.", "Another form of this crystal is 2 meV per atom lower, so this one may be unstable to a distortion that this supercell can't hold."]}, "run_times": {"this_property": ["Our DFT code, r²SCAN single point (6 atoms, 72 k-points): 7 s on 4 vCPUs (AMD EPYC).", "Our DFT code, HSE06 single point (6 atoms, 72 k-points): 13 s on 16 vCPUs (AMD EPYC).", "Our DFT code, r²SCAN single point with band energies (6 atoms, 144 k-points, bands at 4 k-points): 7 s on 4 vCPUs (AMD EPYC).", "Our DFT code, r²SCAN DFPT Γ-point phonons, permittivity and Born charges with their ground state (6 atoms, 128 k-points, further k-points of its own for the field's response): 13 s on 16 vCPUs (AMD EPYC).", "pydefect, finite-size charge corrections, 19 runs: 2 s each on 4 vCPUs, summing to 38 s.", "Its runs, timed or not, include those on the perfect crystal, and the semilocal search for the defect's structures."]}}